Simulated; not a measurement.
{"formula": "Ca3PdSb2", "space_group": "Pnma", "property": "Mössbauer parameters", "of": {"nucleus": "121Sb"}, "method": {"name": "r²SCAN+rVV10", "program": "dft", "known_error": "In our tests its isomer shifts missed 16 measured ones by 0.5 mm/s on average, and its quadrupole couplings missed 83 measured ones of various elements, three of them Sb's, by 10% in the median."}, "notes": ["The parameters are for atoms at rest. Velocities are for the γ ray of 37.13 keV. The coupling is eQVzz, for the ground level's tabulated quadrupole moment Q of −543 mb (Stone, IAEA, INDC(NDS)-0833, 2021). A site's number counts its element's sites in the structure's order.", "The isomer shift is against InSb, from the density at the nucleus by a straight line that is fitted to the measured shifts of 16 sites. In our tests that line put InSb itself at +0.47 mm/s, and not at zero. How well it ranks similar crystals hasn't been tested.", "Spin–orbit coupling is left out, which can move the gradients at and beside Sb. In our tests it moved some heavy elements' by next to nothing, and Bi's in Bi₂Se₃ by over half.", "Where the asymmetry is near 1, the signs and Vzz's axis say little.", "The remaining notes are on the crystal's structure and ground state.", "Without spin–orbit coupling, a narrow gap in r²SCAN+rVV10 of a compound of Sb, Te, Hg or Tl can be too wide as well as too narrow."], "caution": "The crystal's structure or ground state is in some doubt; see the notes after the results.", "values": {"sites": {"Sb1": {"isomer_shift_mm_per_s": 1.54, "quadrupole_coupling_mm_per_s": 4.28, "Vzz_1e21_V_per_m2": -9.75, "asymmetry": 0.92, "Vzz_axis": "along b"}, "Sb2": {"isomer_shift_mm_per_s": 1.79, "quadrupole_coupling_mm_per_s": 3.41, "Vzz_1e21_V_per_m2": -7.77, "asymmetry": 0.96, "Vzz_axis": "at 90° to its shortest bond (to Pd)"}}, "mean_isomer_shift_mm_per_s": 1.67}, "structure": {"cell": {"a": 12.249, "b": 4.56, "c": 11.783}, "sites": [["Ca", "4c", 0.0517, 0.25, 0.1229], ["Ca", "4c", 0.2287, 0.25, 0.799], ["Ca", "4c", 0.3805, 0.25, 0.0512], ["Pd", "4c", 0.1238, 0.25, 0.3669], ["Sb", "4c", 0.3071, 0.25, 0.4982], ["Sb", "4c", 0.492, 0.25, 0.8082]], "relaxed_in": "r²SCAN+rVV10", "starting_structure": "a calculated one from the Alexandria database"}, "ground_state": {"method": "r²SCAN+rVV10", "program": "dft", "energy_above_hull_meV_per_atom": 0, "magnetic_order": "none"}, "notes_on_the_results": {"notes": ["By Löwdin's projections, Sb1's valence shell holds 1.57 s and 4.20 p electrons, of which the p orbital along the axis of Vzz holds 1.45 electrons, and the two across it 1.37 each on average; Sb2's valence shell holds 1.54 s and 4.16 p electrons, of which the p orbital along the axis of Vzz holds 1.44 electrons, and the two across it 1.36 each on average. These counts move charge from anions to cations, so they compare only between sites with like neighbours, and to about 0.03 electron. In our tests an imbalance of under 0.2 electron followed the gradient poorly. In a few test crystals an s electron was worth about −19 mm/s of shift, and a p electron +1.", "The remaining notes are on the crystal's structure and ground state.", "The ground state's band edges weren't searched for again with spin–orbit coupling, so its gap with that may be too wide."]}, "run_times": {"this_property": ["r²SCAN+rVV10 single point with electric field gradients (24 atoms, 72 k-points): 14 s on 16 vCPUs (AMD EPYC).", "r²SCAN+rVV10 single point (24 atoms, 72 k-points): 26 s on 16 vCPUs (AMD EPYC).", "Together these used 11 vCPU-minutes."]}}